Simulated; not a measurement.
{"formula": "PtP2", "space_group": "Pa-3", "property": "lattice thermal conductivity", "of": {"temperature_K": 300}, "method": {"name": "the phonons' Boltzmann equation with three-phonon, four-phonon and isotope scattering, and wave-like tunnelling between branches, on forces from r²SCAN", "program": "The DFT code, phono3py 4.13 and FourPhonon 1.3, with our own scripts for the force constants", "known_error": "In our test of r²SCAN near 300 K on 44 crystals that are bonded in three dimensions, it lay typically 13% above single crystals' measured values and 50% above polycrystals', and one in ten was off by a factor of 2."}, "notes": ["The conductivity is a mean over directions, for the perfect lattice as it is at 0 K, whether or not that survives to this temperature.", "The force constants were fitted to the forces in 62 randomly displaced supercells, with Born charges found by perturbation theory with r²SCAN.", "The strongest bonds set the cubic forces' share, which says little of a loosely held atom.", "The carriers' medians are weighted by the heat that each mode carries, and that of the free path needn't be the product of the other two. These medians follow whichever modes still carry the heat, so more scattering can raise them.", "Branches are counted from the lowest at each wavevector.", "The phonons' mesh has 729 wavevectors, and a listed mode's share of the heat is that of all its equivalent wavevectors together. The modes nearest Γ also stand for the longer waves that the mesh misses, so their shares, and those of the lowest frequencies, depend on the mesh.", "The grains' walls are taken to scatter every phonon.", "Wavevectors q are in the reciprocal axes of the conventional cell.", "The values leave out spin–orbit coupling.", "The remaining notes are on the crystal's structure and ground state.", "The gap in r²SCAN is typically 20 to 30% too narrow, by our tests."], "caution": "The crystal's structure or ground state is in some doubt; see the notes after the results.", "values": {"conductivity_W_per_m_K": 65, "isotopically_pure_conductivity_W_per_m_K": 68, "conductivity_in_100_nm_grains_W_per_m_K": 21, "frequency_below_which_heat_is_carried_in_100_nm_grains_cm-1": {"50%": 116, "90%": 272}, "percent_of_heat_by_the_lowest_three_branches_in_100_nm_grains": 57, "lattice_thermal_diffusivity_mm2_per_s": 30, "isochoric_heat_capacity_MJ_per_m3_K": 2.19, "heat_carriers": {"median_free_path_nm": 250, "median_speed_km_per_s": 3.2, "median_lifetime_ps": 81, "percent_of_heat_capacity_that_carries_half_the_heat": 2.4}, "frequency_below_which_heat_is_carried_cm-1": {"50%": 93, "90%": 153}, "percent_of_heat_by_frequency_cm-1": {"0 to 40": 7, "40 to 60": 20, "60 to 80": 12, "80 to 100": 18, "100 to 120": 19, "120 to 140": 8, "140 to 160": 8, "160 to 180": 3, "over 180": 4}, "percent_of_heat_by_branch": {"1": 30, "2": 21, "3": 25, "4": 6, "5": 2, "6": 1, "7 to 36": 14}, "modes_that_carry_the_most_heat": [{"branch": 3, "at": "q = (1/9, 1/9, 0)", "equivalent_wavevectors": 12, "frequency_cm-1": 56, "speed_km_per_s": 5.8, "lifetime_ps": 150, "percent_of_heat": 4.5}, {"branch": 3, "at": "q = (1/9, 0, 0)", "equivalent_wavevectors": 6, "frequency_cm-1": 44, "speed_km_per_s": 6.6, "lifetime_ps": 170, "percent_of_heat": 3.9}, {"branch": 3, "at": "q = (2/9, 1/9, 1/9)", "equivalent_wavevectors": 24, "frequency_cm-1": 93, "speed_km_per_s": 5.0, "lifetime_ps": 79, "percent_of_heat": 2.7}, {"branch": 2, "at": "q = (1/9, 0, 0)", "equivalent_wavevectors": 6, "frequency_cm-1": 22, "speed_km_per_s": 3.4, "lifetime_ps": 430, "percent_of_heat": 2.6}, {"branch": 3, "at": "q = (1/9, 1/9, 1/9)", "equivalent_wavevectors": 8, "frequency_cm-1": 66, "speed_km_per_s": 5.5, "lifetime_ps": 150, "percent_of_heat": 2.4}, {"branch": 1, "at": "q = (1/9, 0, 0)", "equivalent_wavevectors": 6, "frequency_cm-1": 22, "speed_km_per_s": 3.4, "lifetime_ps": 380, "percent_of_heat": 2.2}, {"branch": 1, "at": "q = (1/9, 1/9, 0)", "equivalent_wavevectors": 12, "frequency_cm-1": 31, "speed_km_per_s": 3.4, "lifetime_ps": 210, "percent_of_heat": 2.2}, {"branch": 3, "at": "q = (2/9, 2/9, 1/9)", "equivalent_wavevectors": 24, "frequency_cm-1": 108, "speed_km_per_s": 4.4, "lifetime_ps": 82, "percent_of_heat": 2.1}], "heat_capacity_weighted_anharmonic_linewidth_percent_of_frequency": 0.14, "cubic_forces_at_classical_thermal_displacements_percent_of_harmonic": 10, "four_phonon_percent_of_heat_carrying_phonons_scattering": 3, "tunnelling_percent_of_conductivity": 0}, "measured": ["Measured: thermal conductivity 0.26 W/(cm K) (polycrystal, 300 K, hot-pressed sample).", "Measured: thermal conductivity 0.26 W/(cm K) (polycrystal, 300 K, hot-pressed)."], "structure": {"cell": {"a": 5.725}, "sites": [["Pt", "4a", 0, 0, 0], ["P", "8c", 0.39, 0.39, 0.39]], "relaxed_in": "r²SCAN", "starting_structure": "a measured one from the Crystallography Open Database"}, "ground_state": {"method": "r²SCAN", "program": "dft", "energy_above_hull_meV_per_atom": 0, "magnetic_order": "none"}, "notes_on_the_results": {"notes": ["The conductivity would be 4% higher without four-phonon scattering, and 3% lower in the relaxation-time approximation.", "Our own correction for the longest sound waves, which phono3py's mesh samples poorly, gives 9% of the conductivity.", "By the fitted force constants, the lowest optical mode at Γ is 129 cm⁻¹, with 90% of its kinetic energy on Pt and 10% on P; and the lowest mode of the waves that double the cell, at X, is 93 cm⁻¹, moving the atoms mostly across the wavevector, with 81% of its kinetic energy on Pt and 19% on P.", "A separate calculation of its harmonic spectrum, by frozen waves, found no imaginary mode at its own wavevectors.", "The remaining notes are on the crystal's structure and ground state.", "Learned potentials relaxed some other structures of this formula and put them higher, and DFT didn't calculate them, so one may still be lower."]}, "run_times": {"this_property": ["Drawing of randomly displaced supercells: 1 s on 4 vCPUs (Intel Xeon).", "r²SCAN single point, 48 runs: from 8 s (48 atoms, 12 k-points) to 20 s (60 atoms, 16 k-points) on 16 vCPUs (AMD EPYC), summing to 10 min.", "r²SCAN single point, 18 runs: from 16 s (36 atoms, 2×2×2 k-mesh) to 37 s (36 atoms, 12 k-points) on 4 vCPUs (AMD EPYC), summing to 6.8 min.", "r²SCAN DFPT permittivity and Born charges with their ground state (12 atoms, 5×5×5 k-mesh, 8×8×8 k-mesh for the density and further k-points of its own for the field's response): 30 s on 16 vCPUs (AMD EPYC).", "phono3py and FourPhonon, phonon Boltzmann transport with three-phonon scattering and randomly sampled four-phonon processes, after a fit of force constants to given forces (12 atoms, 729 three-phonon q-points): 95 s on 16 vCPUs (Intel Xeon).", "Together these used 3.7 vCPU-hours."]}}